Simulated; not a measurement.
{"formula": "Tl5ICl4", "space_group": "C2/m", "property": "effective masses", "method": {"name": "r²SCAN+rVV10 without spin–orbit coupling or phonons, as the bare bands' conductivity masses, averaged over each edge's carriers at 300 K", "program": "The DFT code and BoltzTraP2 26.3.1", "known_error": "Without spin–orbit coupling, masses in compounds of Tl, Pb, Bi, Po or At can be far off, and in our tests on two lead chalcogenides were about four times the measured ones or more."}, "notes": ["A carrier's mass is the harmonic mean over directions.", "The distance to the next band is the least at one k-point, among the states within 0.1 eV of the edge.", "Spin–orbit coupling on its heavy atoms can change the masses markedly.", "Coordinates of k are in the reciprocal axes of the conventional cell.", "The remaining notes are on the crystal's structure and ground state.", "Without spin–orbit coupling, the gap in r²SCAN+rVV10 of a halide of Tl or Pb is typically about 10% too narrow.", "With spin–orbit coupling a gap in r²SCAN+rVV10 is usually too narrow, so it needn't be nearer the real one than the gap without."], "values": {"electron_mass_mₑ": 0.35, "electron_masses_by_direction_mₑ": {"at 9° from a": 0.34, "along b": 0.35, "at 9° from the normal to the ab plane": 0.36}, "electron_density_of_states_mass_mₑ": 0.52, "effective_density_of_conduction_states_at_300_K_per_cm3": 9.4e+18, "conduction_bottom_at": "zone-boundary point k = (0, 0, 0.5)", "distance_to_the_next_conduction_band_eV": 1.13, "hole_mass_mₑ": 0.51, "hole_masses_by_direction_mₑ": {"along b": 0.47, "at 9° from [10−1]": 0.51, "at 10° from [101]": 0.56}, "hole_density_of_states_mass_mₑ": 0.86, "effective_density_of_valence_states_at_300_K_per_cm3": 2e+19, "valence_top_at": "zone-boundary point k = (1, 0, −0.5)", "distance_to_the_next_valence_band_eV": 0.49}, "structure": {"cell": {"a": 14.816, "b": 4.636, "c": 11.1, "beta": 118.72}, "sites": [["Tl", "2a", 0, 0, 0], ["Tl", "4i", 0.2045, 0, 0.8266], ["Tl", "4i", 0.378, 0, 0.6041], ["I", "2c", 0, 0, 0.5], ["Cl", "4i", 0.2087, 0, 0.2797], ["Cl", "4i", 0.4206, 0, 0.1216]], "relaxed_in": "r²SCAN+rVV10", "starting_structure": "a calculated one from the Alexandria database"}, "ground_state": {"method": "r²SCAN+rVV10", "program": "dft", "energy_above_hull_meV_per_atom": 37, "magnetic_order": "none"}, "run_times": {"this_property": ["r²SCAN+rVV10 single point with band energies, 6 runs (10 atoms, 30 k-points): from 4 s (bands at 43 k-points) to 27 s (bands at 320 k-points) on 16 vCPUs, summing to 79 s.", "BoltzTraP2, band interpolation and Boltzmann transport (10 atoms, 3 bands, 786 irreducible k-points): 20 s on 4 vCPUs (AMD EPYC).", "Together these used 22 vCPU-minutes."]}}